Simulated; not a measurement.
{"formula": "CuBSeS", "space_group": "Cc", "property": "point defect", "of": {"defect": "S vacancy"}, "method": {"name": "HSE06 supercell at one k-point, with the atoms held where r²SCAN left them after a search in PBEsol, and corrected for its size", "program": "VASP 6.6.1, with our DFT code for the band gap and the permittivities, and pydefect 0.10.1 for the correction", "known_error": "Seven anion vacancies' levels were 0.5 eV from measured ones on average."}, "notes": ["Charges from +2 to −2 were calculated, in a supercell of 64 atoms whose images lie 10.3 Å apart. There, at one mean-value k-point, away from Γ, VASP relaxed 15 defect structures with PBEsol, and then, with r²SCAN, the best at each charge that the defect held. A relaxation stops, often at its first step in the second functional, once it is predicted to gain under 4 meV more in the first or 8 meV in the second, and that gain is counted. One that runs out of steps may have up to 50 meV left. The size correction (after Kumagai and Oba) uses a static permittivity of 9.3 to 9.8 by axis.", "The remaining notes are on the crystal's structure and ground state.", "r²SCAN puts Cu's and Ag's filled d levels too high, so such a compound's gap is typically 0.6 to 1.1 eV too narrow, and can close."], "caution": "Some of these results are doubtful; see the notes after them.", "values": {"host_band_gap_eV": 2.37, "stable_charges": [2, 0, -1, -2], "transition_levels": [{"charges": "+2/0", "above_valence_band_eV": 0.4, "below_conduction_band_eV": 1.98}, {"charges": "0/-1", "above_valence_band_eV": 1.07, "below_conduction_band_eV": 1.3}, {"charges": "-1/-2", "above_valence_band_eV": 1.8, "below_conduction_band_eV": 0.57}]}, "structure": {"cell": {"a": 7.272, "b": 7.272, "c": 5.846, "beta": 127.08}, "sites": [["Cu", "4a", 0, 0.137, 0], ["B", "4a", 0.0228, 0.385, 0.5011], ["Se", "4a", 0.165, 0.1479, 0.7502], ["S", "4a", 0.1161, 0.4019, 0.2516]], "relaxed_in": "r²SCAN", "starting_structure": "a calculated one from the Open Quantum Materials Database"}, "ground_state": {"method": "r²SCAN", "program": "our DFT code", "energy_above_hull_meV_per_atom": 35, "magnetic_order": "none"}, "notes_on_the_results": {"notes": ["VASP then ran HSE06 on five of the defect's structures and on the perfect cell, with the atoms held. Those are the states that were stable in r²SCAN or might become so, and the hybrid hasn't tested any other charge. The valence-band top is the perfect cell's highest level, moved by r²SCAN's step from its k-point to the true top, and the gap of 2.4 eV is HSE06's by our DFT code.", "As the Fermi level rises through the gap, the defect's charge goes from +2 to 0, then −1, then −2. (+2/0) lies 0.40 eV above the valence-band top and 1.98 eV below the conduction-band bottom. It takes more than one electron at once (negative U), and there the charge +1 lies 0.60 eV higher. (0/−1) lies 1.07 eV above the valence-band top and 1.30 eV below the conduction-band bottom. (−1/−2) lies 1.80 eV above the valence-band top and 0.57 eV below the conduction-band bottom.", "Counting from the valence-band top, the study from r²SCAN's energies, in the same gap, has (+2/0) at 0.24 eV; (0/−1) at 1.21 eV; (−1/−2) at 1.86 eV.", "At a charge of +2, its 2 nearest B (at first 1.95 Å away) move about 0.8 Å outwards, and its 2 nearest Cu (at first 2.26 Å away) move about 0.45 Å outwards. At a charge of 0, one Cu atom nearby moves 2.1 Å, into the empty site, and then has 2 B at 2.10 Å and 1 Cu at 2.54 Å. At a charge of −1, with one unpaired electron and 71% of the atoms' spin on one Cu and two B, one Cu atom nearby moves 2.2 Å, into the empty site, and then has 2 B at 2.02 Å and 1 Cu at 2.51 Å. At a charge of −2, one Cu atom nearby moves 2.3 Å, into the empty site, and then has 2 B at 1.94 to 1.97 Å and 1 Cu at 2.27 Å.", "At a charge of 0, −1 and −2 it has in effect become Cu on S's site beside a vacancy of Cu. No barrier to that change was calculated, so a plain vacancy may persist, with other levels. Only the nearest neighbours are listed, so longer bonds may be left out."]}, "run_times": {"this_property": ["Our DFT code, r²SCAN single point (8 atoms, 75 k-points): 12 s on 4 vCPUs (AMD EPYC).", "Our DFT code, HSE06 single point with band energies (8 atoms, 75 k-points, bands at 2 k-points): 49 s on 16 vCPUs (AMD EPYC).", "Our DFT code, r²SCAN single point with band energies (8 atoms, 150 k-points, bands at 4 k-points): 15 s on 4 vCPUs (AMD EPYC).", "Our DFT code, r²SCAN DFPT Γ-point phonons, permittivity and Born charges with their ground state (8 atoms, 120 k-points, further k-points of its own for the field's response): 44 s on 16 vCPUs (AMD EPYC).", "pydefect, finite-size charge corrections, 19 runs: 2 to 3 s each on 4 vCPUs, summing to 46 s.", "Its runs, timed or not, include those on the perfect crystal, and the semilocal search for the defect's structures."]}}